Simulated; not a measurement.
{"formula": "VRh2Pt4", "space_group": "C2/m", "property": "relaxed structure and formation energy", "method": {"name": "r²SCAN", "program": "dft", "known_error": "On magnetic metals in our tests, it missed measured formation enthalpies by 0.08 eV per atom and volumes by 2% on average. Its competing phases and elements may have used any of our builds. Put on one zero, their energies agreed within 0.13 meV per atom in nine of ten, but about one magnetic run in fifty ended in another state."}, "notes": ["A learned potential took the relaxation's first steps, and DFT finished it. No distortion of lower symmetry was looked for, except any that an order of spins or orbitals brings, so the crystal may be unstable against one.", "The hull is built from a list of measured and predicted phases of these elements, in the same method. Most of those were relaxed by a learned potential and then loosely by DFT, which in a few left the potential's cell as it was.", "In our tests the cohesive energies of 22 transition metals missed by 0.4 eV per atom on average, and a compound carries its elements' errors in proportion.", "The states at the Fermi level are averaged over about 0.1 eV.", "A label such as Pt1 counts that element's sites, in the structure's order.", "The formation energy is relative to bcc V, fcc Rh and fcc Pt.", "Our list of phases has no other structure of this formula, so none was compared."], "caution": "Some of these results are doubtful; see the notes after them.", "values": {"formation_energy_eV_per_atom": -0.306, "energy_above_hull_meV_per_atom": 50, "cohesive_energy_eV_per_atom": 5.77, "band_gap_eV": 0.0, "states_at_fermi_level_per_eV_per_atom": 0.97, "unenhanced_sommerfeld_coefficient_mJ_per_K2_per_mol_of_atoms": 2.29, "density_g_per_cm3": 17.01, "volume_Å3_per_atom": 14.46, "magnetic_order": "ferrimagnetic", "kind_of_order_is_decided_in_this_method": false, "net_moment_μB_per_formula_unit": 0.0, "dimensions_of_bonding": 3, "is_polar": false, "nearest_neighbours_Å": {"Rh–Pt": 2.63, "V–Pt": 2.69}, "neighbours": {"V": "6 Pt at 2.69 Å and 6 Rh (4 at 2.70 and 2 at 2.72 Å) [cuboctahedron]", "Rh": "7 Pt at 2.63 to 2.87 Å, 2 Rh at 2.65 Å and 3 V (2 at 2.70 and 1 at 2.72 Å) [cuboctahedron]", "Pt1": "1 V at 2.69 Å, 8 Pt at 2.71 to 2.85 Å and 3 Rh (2 at 2.74 and 1 at 2.87 Å) [cuboctahedron]", "Pt2": "4 Rh (1 at 2.63, 1 at 2.69 and 2 at 2.77 Å), 2 V at 2.69 Å and 6 Pt at 2.71 to 2.85 Å [cuboctahedron]"}, "shortest_distances_of_other_pairs_Å": {"V–V": 3.85}, "lowest_mixture_of_other_formulas": [{"formula": "VRh4Pt4", "space_group": "I4/mmm", "share_of_atoms": 0.643, "formation_energy_eV_per_atom": -0.308, "structure_is_from": "our own calculations"}, {"formula": "VPt5", "space_group": "Cmmm", "share_of_atoms": 0.214, "formation_energy_eV_per_atom": -0.39, "structure_is_from": "Alexandria"}, {"formula": "VPt3", "space_group": "Pm-3m", "share_of_atoms": 0.143, "formation_energy_eV_per_atom": -0.524, "structure_is_from": "the Materials Project"}], "energy_above_that_mixture_meV_per_atom": 50}, "structure": {"cell": {"a": 8.627, "b": 3.851, "c": 6.165, "beta": 98.61}, "sites": [["V", "2a", 0, 0, 0], ["Rh", "4i", 0.2876, 0, 0.8701], ["Pt", "4i", 0.146, 0, 0.4176], ["Pt", "4i", 0.4337, 0, 0.2773]], "relaxed_in": "r²SCAN", "before_relaxation": {"source": "a calculated one from the Alexandria database", "space_group": "C2/m", "cell": {"a": 8.698, "b": 3.886, "c": 6.214, "beta": 98.66}, "sites": [["V", "2a", 0, 0, 0], ["Rh", "4i", 0.2876, 0, 0.8691], ["Pt", "4i", 0.1456, 0, 0.4183], ["Pt", "4i", 0.4332, 0, 0.2776]]}}, "notes_on_the_results": {"notes": ["The magnetic order is undecided, since the lowest states are too close to rank with confidence. DFT often gives a metal weak moments that the real one lacks, so this one's may not be real.", "Its bands and formation energy have no values with spin–orbit coupling, since the further runs for that didn't find the crystal's magnetic state again. Those runs have no gap, with the coupling or without it."]}, "run_times": {"relaxation_and_ground_state": ["The learned potential PET-OMat, first guess at the structure, which DFT may not use (7 atoms): 8 s on 4 vCPUs (AMD EPYC).", "r²SCAN single point, 2 runs (7 atoms): 15 s (480 k-points, light settings) and 16 s (100 k-points, spin-polarised) on 4 vCPUs (AMD EPYC).", "r²SCAN single point, 13 runs: from 10 s (7 atoms, 972 k-points) to 41 s (14 atoms, 240 k-points, spin-polarised, light settings) on 16 vCPUs, summing to 4.6 min.", "r²SCAN relaxation, 2 runs (7 atoms, 400 k-points, spin-polarised, 5 steps): 25 s each on 16 vCPUs.", "r²SCAN single point with band energies (7 atoms, 972 k-points, bands at 593 k-points, spin-polarised): 44 s on 16 vCPUs (AMD EPYC).", "r²SCAN single point with density of states (7 atoms, 240 k-points, 1,920-point k-mesh for the density of states, spin-polarised): 16 s on 16 vCPUs (AMD EPYC).", "r²SCAN+SOC single point with density of states (7 atoms, 240 k-points, 1,920-point k-mesh for the density of states): 72 s on 16 vCPUs (AMD EPYC).", "Together these used 2.1 vCPU-hours."]}}